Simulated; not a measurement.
{"formula": "MnFeCo2Ga4", "space_group": "C2/m", "property": "Bader charges", "method": {"name": "r²SCAN, with Bader's analysis of the density", "program": "our DFT code", "known_error": "In our tests on over 100 crystals, our DFT code's and VASP's mean charges of an element differed by 0.01 e in the median, and by about 0.3 e at most, in perchlorates, where our DFT code's match a calculation with all the electrons."}, "notes": ["A Bader charge is not an oxidation state: in a salt it's usually smaller, and in an alloy it also counts how the atoms share the space.", "Our own script averages the atoms' charges, and gives any maximum of the density on a bond between two like atoms of a non-metal or metalloid to those atoms.", "Electrons between the atoms, as in an electride, count as an atom's unless the density has a maximum there.", "The remaining notes are on the crystal's structure and ground state.", "r²SCAN puts the magnetic metals Cr, Fe and Co too low in energy beside many of their compounds, so one that has been made can seem unstable, most of all where that element is among its competing phases.", "r²SCAN can give a metal moments that are too large, or that the real one lacks, and can choose the wrong order."], "caution": "The crystal's structure or ground state is in some doubt; see the notes after the results.", "values": {"mean_charges_e": {"Mn": 0.43, "Fe": 0.18, "Co": -0.22, "Ga": -0.04}, "mean_basin_volumes_Å3": {"Mn": 11.5, "Fe": 11.8, "Co": 12.6, "Ga": 13.5}}, "structure": {"cell": {"a": 8.17, "b": 3.759, "c": 7.507, "beta": 117.43}, "sites": [["Mn", "2a", 0, 0, 0], ["Fe", "2c", 0, 0, 0.5], ["Co", "4i", 0.4954, 0, 0.2548], ["Ga", "4i", 0.248, 0, 0.3763], ["Ga", "4i", 0.2515, 0, 0.8733]], "relaxed_in": "r²SCAN", "starting_structure": "a calculated one from the Alexandria database"}, "ground_state": {"method": "r²SCAN", "program": "our DFT code", "energy_above_hull_meV_per_atom": 92, "magnetic_order": "antiferromagnetic"}, "notes_on_the_results": {"notes": ["The remaining notes are on the crystal's structure and ground state.", "The crystal's relaxation began in space group R-3m with 8 atoms in the primitive cell, and didn't keep that symmetry.", "Against the structure on which the magnetic orders were first compared, the lowest one's relaxation strains the crystal by up to 18.5% and shifts atoms by up to 0.06 Å."]}, "run_times": {"this_property": ["Our DFT code, r²SCAN single point with Bader charges (16 atoms, 420 k-points, spin-polarised): 1.9 min on 16 vCPUs (Intel Xeon)."]}}